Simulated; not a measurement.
{"series": "exchange with a surface group, as the reaction changes (crystal: Si; face: (001)-2×1; cover of the other sites: Cl; a guest atom: with one P atom just under the site; at a surface Si atom)", "what_changes": "the reaction", "about": "These values are gathered from the members' own records, and the series may have further members that aren't given here. A pair of members is compared in the methods that have both. The methods disagree on it if two put it in opposite orders, each by more than any stated margin, and it's otherwise too close to tell if one is within that margin. Signs are counted likewise. A percentage is null where the mean size is within the margin. Agreement between methods doesn't show that they're right.", "quantities": [{"quantity": "the barrier from the lowest earlier minimum on the surface to the saddle, in eV", "methods_and_checks": ["Plane-wave PAW DFT on slabs in the DFT code, with no zero-point terms. A learned potential proposed the structures, r²SCAN+rVV10 converged them, and any other method is a single point on those. This sort of step hasn't been checked against measurements. Where 17 of our saddles' energies from the gas were set against experiments, mostly for small molecules on silicon and metals, r²SCAN+rVV10 was off by 0.38 eV on average (70% of their mean size), and too low in 16. On the same structures the error was 0.30 eV (55%) in rev-vdW-DF2, 0.28 eV (51%) in RPBE. RPBE has no dispersion term, so can put a state that dispersion binds, as it does a large adsorbed molecule, far too high. The methods' agreement is therefore also counted without it."], "members": [{"member": "GeH₄(g) + Cl* → H* + GeH₃Cl(g)", "note": "Its value was withheld."}, {"member": "H₂(g) + Cl* → H* + HCl(g)", "note": "On a finer k-mesh, r²SCAN+rVV10 gives 2.0 eV. The program warned of one of its states in HSE06-D3(BJ).", "r²SCAN+rVV10": 1.97, "HSE06-D3(BJ)": 1.96, "rev-vdW-DF2": 1.93, "RPBE": 2.33}, {"member": "SiH₄(g) + Cl* → H* + SiH₃Cl(g)", "note": "Its own record lists a doubt. The program warned of one of its states in HSE06-D3(BJ).", "r²SCAN+rVV10": 1.54, "HSE06-D3(BJ)": 1.56, "rev-vdW-DF2": 1.45, "RPBE": 1.92}], "agreement": {"margin": 0.03, "all methods but RPBE": {"on_each_member's_sign": {"agree": 2, "disagree": 0}, "on_each_pair's_order": {"agree": 1, "disagree": 0}}, "all methods": {"on_each_member's_sign": {"agree": 2, "disagree": 0}, "on_each_pair's_order": {"agree": 1, "disagree": 0}}, "HSE06-D3(BJ) against r²SCAN+rVV10": {"on_each_member's_sign": {"agree": 2, "disagree": 0}, "on_each_pair's_order": {"agree": 1, "disagree": 0}, "mean_difference": 0.005, "mean_absolute_difference_as_percent_of_the_mean_size": 0.9, "mean_absolute_difference_in_changes_between_members_as_percent_of_their_mean_size": 7.0}, "rev-vdW-DF2 against r²SCAN+rVV10": {"on_each_member's_sign": {"agree": 2, "disagree": 0}, "on_each_pair's_order": {"agree": 1, "disagree": 0}, "mean_difference": -0.065, "mean_absolute_difference_as_percent_of_the_mean_size": 3.7, "mean_absolute_difference_in_changes_between_members_as_percent_of_their_mean_size": 11.6}, "RPBE against r²SCAN+rVV10": {"on_each_member's_sign": {"agree": 2, "disagree": 0}, "on_each_pair's_order": {"agree": 1, "disagree": 0}, "mean_difference": 0.37, "mean_absolute_difference_as_percent_of_the_mean_size": 21.1, "mean_absolute_difference_in_changes_between_members_as_percent_of_their_mean_size": 4.7}}}, {"quantity": "the largest rise on the whole way from the reactants to the products, any desorption included, in eV", "methods_and_checks": ["Plane-wave PAW DFT on slabs in the DFT code, with no zero-point terms. A learned potential proposed the structures, r²SCAN+rVV10 converged them, and any other method is a single point on those. This sort of step hasn't been checked against measurements. Where 17 of our saddles' energies from the gas were set against experiments, mostly for small molecules on silicon and metals, r²SCAN+rVV10 was off by 0.38 eV on average (70% of their mean size), and too low in 16. On the same structures the error was 0.30 eV (55%) in rev-vdW-DF2, 0.28 eV (51%) in RPBE. RPBE has no dispersion term, so can put a state that dispersion binds, as it does a large adsorbed molecule, far too high. The methods' agreement is therefore also counted without it."], "members": [{"member": "GeH₄(g) + Cl* → H* + GeH₃Cl(g)", "note": "Its value was withheld."}, {"member": "H₂(g) + Cl* → H* + HCl(g)", "note": "On a finer k-mesh, r²SCAN+rVV10 gives 2.0 eV. The program warned of one of its states in HSE06-D3(BJ).", "r²SCAN+rVV10": 1.97, "HSE06-D3(BJ)": 1.96, "rev-vdW-DF2": 1.93, "RPBE": 2.33}, {"member": "SiH₄(g) + Cl* → H* + SiH₃Cl(g)", "note": "Its own record lists a doubt. The program warned of one of its states in HSE06-D3(BJ).", "r²SCAN+rVV10": 1.54, "HSE06-D3(BJ)": 1.56, "rev-vdW-DF2": 1.45, "RPBE": 2.0}], "agreement": {"margin": 0.03, "all methods but RPBE": {"on_each_member's_sign": {"agree": 2, "disagree": 0}, "on_each_pair's_order": {"agree": 1, "disagree": 0}}, "all methods": {"on_each_member's_sign": {"agree": 2, "disagree": 0}, "on_each_pair's_order": {"agree": 1, "disagree": 0}}, "HSE06-D3(BJ) against r²SCAN+rVV10": {"on_each_member's_sign": {"agree": 2, "disagree": 0}, "on_each_pair's_order": {"agree": 1, "disagree": 0}, "mean_difference": 0.005, "mean_absolute_difference_as_percent_of_the_mean_size": 0.9, "mean_absolute_difference_in_changes_between_members_as_percent_of_their_mean_size": 7.0}, "rev-vdW-DF2 against r²SCAN+rVV10": {"on_each_member's_sign": {"agree": 2, "disagree": 0}, "on_each_pair's_order": {"agree": 1, "disagree": 0}, "mean_difference": -0.065, "mean_absolute_difference_as_percent_of_the_mean_size": 3.7, "mean_absolute_difference_in_changes_between_members_as_percent_of_their_mean_size": 11.6}, "RPBE against r²SCAN+rVV10": {"on_each_member's_sign": {"agree": 2, "disagree": 0}, "on_each_pair's_order": {"agree": 1, "disagree": 0}, "mean_difference": 0.41, "mean_absolute_difference_as_percent_of_the_mean_size": 23.4, "mean_absolute_difference_in_changes_between_members_as_percent_of_their_mean_size": 23.3}}}, {"quantity": "the saddle's energy from the gas, in eV", "methods_and_checks": ["Plane-wave PAW DFT on slabs in the DFT code, with no zero-point terms. A learned potential proposed the structures, r²SCAN+rVV10 converged them, and any other method is a single point on those. This sort of step hasn't been checked against measurements. Where 17 of our saddles' energies from the gas were set against experiments, mostly for small molecules on silicon and metals, r²SCAN+rVV10 was off by 0.38 eV on average (70% of their mean size), and too low in 16. On the same structures the error was 0.30 eV (55%) in rev-vdW-DF2, 0.28 eV (51%) in RPBE. RPBE has no dispersion term, so can put a state that dispersion binds, as it does a large adsorbed molecule, far too high. The methods' agreement is therefore also counted without it."], "members": [{"member": "GeH₄(g) + Cl* → H* + GeH₃Cl(g)", "note": "Its value was withheld."}, {"member": "H₂(g) + Cl* → H* + HCl(g)", "note": "On a finer k-mesh, r²SCAN+rVV10 gives 1.97 eV. The program warned of one of its states in HSE06-D3(BJ).", "r²SCAN+rVV10": 1.95, "HSE06-D3(BJ)": 1.91, "rev-vdW-DF2": 1.89, "RPBE": 2.34}, {"member": "SiH₄(g) + Cl* → H* + SiH₃Cl(g)", "note": "Its own record lists a doubt. The program warned of one of its states in HSE06-D3(BJ).", "r²SCAN+rVV10": 1.41, "HSE06-D3(BJ)": 1.39, "rev-vdW-DF2": 1.32, "RPBE": 2.0}], "agreement": {"margin": 0.03, "all methods but RPBE": {"on_each_member's_sign": {"agree": 2, "disagree": 0}, "on_each_pair's_order": {"agree": 1, "disagree": 0}}, "all methods": {"on_each_member's_sign": {"agree": 2, "disagree": 0}, "on_each_pair's_order": {"agree": 1, "disagree": 0}}, "HSE06-D3(BJ) against r²SCAN+rVV10": {"on_each_member's_sign": {"agree": 2, "disagree": 0}, "on_each_pair's_order": {"agree": 1, "disagree": 0}, "mean_difference": -0.03, "mean_absolute_difference_as_percent_of_the_mean_size": 1.8, "mean_absolute_difference_in_changes_between_members_as_percent_of_their_mean_size": 3.7}, "rev-vdW-DF2 against r²SCAN+rVV10": {"on_each_member's_sign": {"agree": 2, "disagree": 0}, "on_each_pair's_order": {"agree": 1, "disagree": 0}, "mean_difference": -0.075, "mean_absolute_difference_as_percent_of_the_mean_size": 4.5, "mean_absolute_difference_in_changes_between_members_as_percent_of_their_mean_size": 5.6}, "RPBE against r²SCAN+rVV10": {"on_each_member's_sign": {"agree": 2, "disagree": 0}, "on_each_pair's_order": {"agree": 1, "disagree": 0}, "mean_difference": 0.49, "mean_absolute_difference_as_percent_of_the_mean_size": 29.2, "mean_absolute_difference_in_changes_between_members_as_percent_of_their_mean_size": 37.0}}}, {"quantity": "the adsorption energy, in eV", "methods_and_checks": ["Plane-wave PAW DFT on slabs in the DFT code, with no zero-point terms. A learned potential proposed the structures, r²SCAN+rVV10 converged them, and any other method is a single point on those. This sort of step hasn't been checked against measurements. Where 17 of our saddles' energies from the gas were set against experiments, mostly for small molecules on silicon and metals, r²SCAN+rVV10 was off by 0.38 eV on average (70% of their mean size), and too low in 16. On the same structures the error was 0.30 eV (55%) in rev-vdW-DF2, 0.28 eV (51%) in RPBE. RPBE has no dispersion term, so can put a state that dispersion binds, as it does a large adsorbed molecule, far too high. The methods' agreement is therefore also counted without it."], "members": [{"member": "GeH₄(g) + Cl* → H* + GeH₃Cl(g)", "note": "Its own record lists a doubt. The program warned of one of its states in HSE06-D3(BJ).", "r²SCAN+rVV10": -0.14, "HSE06-D3(BJ)": -0.19, "rev-vdW-DF2": -0.13, "RPBE": 0.08}, {"member": "H₂(g) + Cl* → H* + HCl(g)", "note": "The program warned of one of its states in HSE06-D3(BJ).", "r²SCAN+rVV10": -0.03, "HSE06-D3(BJ)": -0.05, "rev-vdW-DF2": -0.04, "RPBE": 0.01}, {"member": "SiH₄(g) + Cl* → H* + SiH₃Cl(g)", "note": "Its own record lists a doubt. The program warned of one of its states in HSE06-D3(BJ).", "r²SCAN+rVV10": -0.13, "HSE06-D3(BJ)": -0.18, "rev-vdW-DF2": -0.13, "RPBE": 0.08}], "agreement": {"margin": 0.03, "all methods but RPBE": {"on_each_member's_sign": {"agree": 2, "disagree": 0, "too_close_to_tell": 1}, "on_each_pair's_order": {"agree": 2, "disagree": 0, "too_close_to_tell": 1}}, "all methods": {"on_each_member's_sign": {"agree": 0, "disagree": 2, "too_close_to_tell": 1}, "on_each_pair's_order": {"agree": 0, "disagree": 2, "too_close_to_tell": 1}}, "HSE06-D3(BJ) against r²SCAN+rVV10": {"on_each_member's_sign": {"agree": 2, "disagree": 0, "too_close_to_tell": 1}, "on_each_pair's_order": {"agree": 2, "disagree": 0, "too_close_to_tell": 1}, "mean_difference": -0.04, "mean_absolute_difference_as_percent_of_the_mean_size": 40.0, "mean_absolute_difference_in_changes_between_members_as_percent_of_their_mean_size": 27.3}, "rev-vdW-DF2 against r²SCAN+rVV10": {"on_each_member's_sign": {"agree": 2, "disagree": 0, "too_close_to_tell": 1}, "on_each_pair's_order": {"agree": 2, "disagree": 0, "too_close_to_tell": 1}, "mean_difference": 0.0, "mean_absolute_difference_as_percent_of_the_mean_size": 6.7, "mean_absolute_difference_in_changes_between_members_as_percent_of_their_mean_size": 18.2}, "RPBE against r²SCAN+rVV10": {"on_each_member's_sign": {"agree": 0, "disagree": 2, "too_close_to_tell": 1}, "on_each_pair's_order": {"agree": 0, "disagree": 2, "too_close_to_tell": 1}, "mean_difference": 0.157, "mean_absolute_difference_as_percent_of_the_mean_size": 156.7, "mean_absolute_difference_in_changes_between_members_as_percent_of_their_mean_size": 163.6}}}, {"quantity": "the reaction energy, in eV", "methods_and_checks": ["Plane-wave PAW DFT on slabs in the DFT code, with no zero-point terms. A learned potential proposed the structures, r²SCAN+rVV10 converged them, and any other method is a single point on those. This sort of step hasn't been checked against measurements. Where 17 of our saddles' energies from the gas were set against experiments, mostly for small molecules on silicon and metals, r²SCAN+rVV10 was off by 0.38 eV on average (70% of their mean size), and too low in 16. On the same structures the error was 0.30 eV (55%) in rev-vdW-DF2, 0.28 eV (51%) in RPBE. RPBE has no dispersion term, so can put a state that dispersion binds, as it does a large adsorbed molecule, far too high. The methods' agreement is therefore also counted without it."], "members": [{"member": "GeH₄(g) + Cl* → H* + GeH₃Cl(g)", "note": "Its own record lists a doubt. The program warned of one of its states in HSE06-D3(BJ).", "r²SCAN+rVV10": 0.27, "HSE06-D3(BJ)": 0.29, "rev-vdW-DF2": 0.25, "RPBE": 0.02}, {"member": "H₂(g) + Cl* → H* + HCl(g)", "note": "The program warned of one of its states in HSE06-D3(BJ).", "r²SCAN+rVV10": 0.79, "HSE06-D3(BJ)": 0.76, "rev-vdW-DF2": 0.78, "RPBE": 0.48}, {"member": "SiH₄(g) + Cl* → H* + SiH₃Cl(g)", "note": "Its own record lists a doubt. The program warned of one of its states in HSE06-D3(BJ).", "r²SCAN+rVV10": 0.0, "HSE06-D3(BJ)": 0.05, "rev-vdW-DF2": 0.02, "RPBE": -0.2}], "agreement": {"margin": 0.03, "all methods but RPBE": {"on_each_member's_sign": {"agree": 2, "disagree": 0, "too_close_to_tell": 1}, "on_each_pair's_order": {"agree": 3, "disagree": 0}}, "all methods": {"on_each_member's_sign": {"agree": 1, "disagree": 1, "too_close_to_tell": 1}, "on_each_pair's_order": {"agree": 3, "disagree": 0}}, "HSE06-D3(BJ) against r²SCAN+rVV10": {"on_each_member's_sign": {"agree": 2, "disagree": 0, "too_close_to_tell": 1}, "on_each_pair's_order": {"agree": 3, "disagree": 0}, "mean_difference": 0.0133, "mean_absolute_difference_as_percent_of_the_mean_size": 9.4, "mean_absolute_difference_in_changes_between_members_as_percent_of_their_mean_size": 10.1}, "rev-vdW-DF2 against r²SCAN+rVV10": {"on_each_member's_sign": {"agree": 2, "disagree": 0, "too_close_to_tell": 1}, "on_each_pair's_order": {"agree": 3, "disagree": 0}, "mean_difference": -0.00333, "mean_absolute_difference_as_percent_of_the_mean_size": 4.7, "mean_absolute_difference_in_changes_between_members_as_percent_of_their_mean_size": 5.1}, "RPBE against r²SCAN+rVV10": {"on_each_member's_sign": {"agree": 1, "disagree": 0, "too_close_to_tell": 2}, "on_each_pair's_order": {"agree": 3, "disagree": 0}, "mean_difference": -0.253, "mean_absolute_difference_as_percent_of_the_mean_size": 71.7, "mean_absolute_difference_in_changes_between_members_as_percent_of_their_mean_size": 13.9}}}]}